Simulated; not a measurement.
{"formula": "LaY4Al2", "space_group": "R-3m", "property": "Bader charges", "method": {"name": "r²SCAN, with Bader's analysis of the density", "program": "our DFT code", "known_error": "In our tests on over 100 crystals, our DFT code's and VASP's mean charges of an element differed by 0.01 e in the median, and by about 0.3 e at most, in perchlorates, where our DFT code's match a calculation with all the electrons."}, "notes": ["Sites are numbered by element in the order of the structure's list, and are given only where an element's atoms differ by 0.05 e or more.", "A Bader charge is not an oxidation state: in a salt it's usually smaller, and in an alloy it also counts how the atoms share the space.", "Our own script averages the atoms' charges, and gives any maximum of the density on a bond between two like atoms of a non-metal or metalloid to those atoms.", "Electrons between the atoms, as in an electride, count as an atom's unless the density has a maximum there."], "values": {"mean_charges_e": {"La": 0.96, "Y": 0.78, "Al": -2.04}, "charges_of_unlike_sites_e": {"Y1": 0.33, "Y2": 1.23}, "mean_basin_volumes_Å3": {"La": 27.5, "Y": 23.9, "Al": 38.0}}, "structure": {"cell": {"a": 5.396, "c": 23.697}, "sites": [["La", "3a", 0, 0, 0], ["Y", "6c", 0, 0, 0.1545], ["Y", "6c", 0, 0, 0.4182], ["Al", "6c", 0, 0, 0.2804]], "relaxed_in": "r²SCAN", "starting_structure": "a calculated one from the Alexandria database"}, "ground_state": {"method": "r²SCAN", "program": "our DFT code", "energy_above_hull_meV_per_atom": 64, "magnetic_order": "none"}, "run_times": {"this_property": ["Our DFT code, r²SCAN single point with Bader charges (7 atoms, 500 k-points): 18 s on 4 vCPUs (AMD EPYC)."]}}